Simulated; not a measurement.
{"formula": "Li2CdP4O12", "space_group": "Pnma", "property": "Bader charges", "method": {"name": "r²SCAN, with Bader's analysis of the density", "program": "our DFT code", "known_error": "In our tests on over 100 crystals, our DFT code's and VASP's mean charges of an element differed by 0.01 e in the median, and by about 0.3 e at most, in perchlorates, where our DFT code's match a calculation with all the electrons."}, "notes": ["Sites are numbered by element in the order of the structure's list, and are given only where an element's atoms differ by 0.05 e or more.", "A Bader charge is not an oxidation state: in a salt it's usually smaller, and in an alloy it also counts how the atoms share the space.", "Our own script averages the atoms' charges, and gives any maximum of the density on a bond between two like atoms of a non-metal or metalloid to those atoms.", "The remaining notes are on the crystal's structure and ground state.", "The gap in r²SCAN is typically 20 to 30% too narrow, by our tests."], "structure": {"cell": {"a": 9.513, "b": 9.435, "c": 10.126}, "sites": [["Li", "8d", 0.0026, 0.1063, 0.1722], ["Cd", "4c", 0.0126, 0.25, 0.8083], ["P", "4c", 0.2304, 0.25, 0.5143], ["P", "4c", 0.3063, 0.25, 0.1013], ["P", "8d", 0.2057, 0.5318, 0.3876], ["O", "4c", 0.1644, 0.25, 0.6459], ["O", "4c", 0.1513, 0.25, 0.1205], ["O", "4c", 0.3876, 0.25, 0.5049], ["O", "4c", 0.401, 0.25, 0.218], ["O", "8d", 0.1153, 0.5607, 0.27], ["O", "8d", 0.1382, 0.049, 0.8787], ["O", "8d", 0.1466, 0.6182, 0.5113], ["O", "8d", 0.1669, 0.125, 0.4277]], "relaxed_in": "r²SCAN", "starting_structure": "a measured one from the Crystallography Open Database"}, "values": {"mean_charges_e": {"Li": 0.92, "Cd": 1.49, "P": 3.88, "O": -1.57}, "charges_of_unlike_sites_e": {"O1": -1.53, "O2": -1.59, "O3": -1.53, "O4": -1.58, "O5": -1.54, "O6": -1.55, "O7": -1.61, "O8": -1.61}, "mean_basin_volumes_Å3": {"Li": 3.5, "Cd": 14.2, "P": 2.9, "O": 16.2}}, "ground_state": {"method": "r²SCAN", "program": "our DFT code", "energy_above_hull_meV_per_atom": 4, "magnetic_order": "none"}, "run_times": {"this_property": ["Our DFT code, r²SCAN single point with Bader charges (76 atoms, 54 k-points): 59 s on 16 vCPUs (AMD EPYC)."]}}